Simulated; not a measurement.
{"formula": "Mn6O11F", "space_group": "P1", "property": "relaxed structure and formation energy", "method": {"name": "r²SCAN+U (U = 1.7 eV on Mn)", "program": "dft", "known_error": "On oxides and halides with a U in our tests, it missed measured formation enthalpies by 0.03 eV per atom and volumes by 1% on average. Its competing phases and elements may have used any of our builds. Put on one zero, their energies agreed within 0.13 meV per atom in nine of ten, but about one magnetic run in fifty ended in another state."}, "notes": ["A learned potential took the relaxation's first steps, and DFT finished it. No distortion of lower symmetry was looked for, except any that an order of spins or orbitals brings, so the crystal may be unstable against one.", "The hull is built from a list of measured and predicted phases of these elements, in the same method. Most of those were relaxed by a learned potential and then loosely by DFT, which in a few left the potential's cell as it was.", "The energies of the metals with a U, and of O₂, F₂ and Cl₂, each have a shift that is fitted to measured formation enthalpies.", "In our tests on fluorides of Cr and Co, the method favoured the metal's higher valence by about 0.2 eV per metal atom, which bears on the energy above the hull.", "A label such as Mn1 counts that element's sites, in the structure's order.", "The formation energy is relative to Mn's fitted energy, O₂'s fitted energy and F₂'s fitted energy.", "In our tests on oxides, the gap in r²SCAN with a U missed measured ones by 0.5 eV on average, and was about as often too wide as too narrow.", "r²SCAN+U can choose the wrong magnetic order, or give one to a crystal that really has none."], "caution": "Some of these results are doubtful; see the notes after them.", "values": {"formation_energy_eV_per_atom": -1.899, "energy_above_hull_meV_per_atom": 30, "band_gap_eV": 0.51, "density_g_per_cm3": 5.08, "volume_Å3_per_atom": 9.53, "magnetic_order": "antiferromagnetic", "kind_of_order_is_decided_in_this_method": false, "net_moment_μB_per_formula_unit": 0.0, "dimensions_of_bonding": 3, "is_polar": true, "nearest_neighbours_Å": {"Mn–O": 1.81, "Mn–F": 1.94}, "neighbours": {"Mn1, Mn2 and Mn6": "6 O at 1.87 to 1.95 Å [MnO₆ octahedron, angles 79 to 102°]", "Mn3": "5 O (2 at 1.90, 2 at 1.91 and 1 at 1.95 Å) and 1 F at 2.09 Å [MnO₅F octahedron, angles 79 to 101°]", "Mn4 and Mn5": "5 O at 1.81 to 1.94 Å and 1 F at 1.94 to 1.97 Å [MnO₅F octahedron, angles 77 to 103°]", "O1, O2, O3, O4, O6, O8, O9, O10 and O11": "3 Mn at 1.81 to 1.95 Å", "O5 and O7": "3 Mn at 1.88 to 1.95 Å", "F": "3 Mn (1 at 1.94, 1 at 1.97 and 1 at 2.09 Å)"}, "shortest_distances_of_other_pairs_Å": {"Mn–Mn": 2.82}, "lowest_mixture_of_other_formulas": [{"formula": "MnO2", "space_group": "P4_2/mnm", "share_of_atoms": 0.917, "formation_energy_eV_per_atom": -1.836, "structure_is_from": "the Materials Project"}, {"formula": "MnF2", "space_group": "P4_2/mnm", "share_of_atoms": 0.083, "formation_energy_eV_per_atom": -2.953, "structure_is_from": "the Materials Project"}], "energy_above_that_mixture_meV_per_atom": 30}, "structure": {"cell": {"a": 4.455, "b": 5.294, "c": 7.296, "alpha": 85.65, "beta": 89.03, "gamma": 88.71}, "sites": [["Mn", "1a", 0, 0, 0], ["Mn", "1a", 0.0022, 0.667, 0.3355], ["Mn", "1a", 0.0168, 0.3438, 0.6729], ["Mn", "1a", 0.4858, 0.1657, 0.3209], ["Mn", "1a", 0.498, 0.8268, 0.6708], ["Mn", "1a", 0.5128, 0.5067, 0.0055], ["O", "1a", 0.1948, 0.7061, 0.1033], ["O", "1a", 0.1962, 0.0337, 0.7703], ["O", "1a", 0.1949, 0.3702, 0.4317], ["O", "1a", 0.307, 0.206, 0.0991], ["O", "1a", 0.3047, 0.8703, 0.434], ["O", "1a", 0.3266, 0.5435, 0.7753], ["O", "1a", 0.6946, 0.4617, 0.2361], ["O", "1a", 0.6994, 0.8003, 0.9008], ["O", "1a", 0.809, 0.2972, 0.9021], ["O", "1a", 0.8114, 0.6393, 0.5663], ["O", "1a", 0.8056, 0.9639, 0.232], ["F", "1a", 0.6832, 0.1363, 0.5569]], "relaxed_in": "r²SCAN+U (U = 1.7 eV on Mn)", "before_relaxation": {"source": "a calculated one from the Materials Project", "space_group": "P1", "cell": {"a": 4.507, "b": 5.399, "c": 7.447, "alpha": 86.16, "beta": 89.46, "gamma": 89.13}, "sites": [["Mn", "1a", 0, 0, 0], ["Mn", "1a", 0.0027, 0.6683, 0.335], ["Mn", "1a", 0.0206, 0.3471, 0.674], ["Mn", "1a", 0.491, 0.1666, 0.3239], ["Mn", "1a", 0.4961, 0.8273, 0.6691], ["Mn", "1a", 0.51, 0.5055, 0.0055], ["O", "1a", 0.1968, 0.7055, 0.1033], ["O", "1a", 0.1987, 0.0399, 0.7688], ["O", "1a", 0.1999, 0.3726, 0.4373], ["O", "1a", 0.3068, 0.2072, 0.1001], ["O", "1a", 0.3078, 0.8734, 0.4353], ["O", "1a", 0.3118, 0.5383, 0.7735], ["O", "1a", 0.6971, 0.4644, 0.2336], ["O", "1a", 0.6982, 0.7974, 0.8996], ["O", "1a", 0.8057, 0.2967, 0.8975], ["O", "1a", 0.8099, 0.6328, 0.5678], ["O", "1a", 0.8102, 0.9686, 0.2336], ["F", "1a", 0.7017, 0.1373, 0.565]]}}, "notes_on_the_results": {"notes": ["Through their 6 O, Mn1, Mn2 and Mn6 each share edges with 2 Mn, and corners with 8 Mn (Mn–O–Mn 128 to 135°). Through their 5 O and 1 F, Mn3 to Mn5 each share edges with 2 Mn, and corners with 8 Mn (Mn–O/F–Mn 126 to 135°).", "Another structure of this formula, one from the Materials Project in space group Amm2, lies 4 meV per atom below the crystal, which counts as a tie, and has nearly the same volume.", "The magnetic order is undecided, since the lowest states are too close to rank with confidence.", "Against the structure on which the magnetic orders were first compared, the lowest one's relaxation shifts atoms by up to 0.09 Å.", "Occupations of the d shells' natural orbitals, out of 1 for each spin, with U = 1.7 eV on Mn: Mn1, majority 0.99 × 3, 0.47, 0.44 and minority 0.33, 0.31, 0.17, 0.16, 0.10; Mn2, majority 0.99 × 3, 0.47, 0.45 and minority 0.33, 0.32, 0.16 × 2, 0.10; Mn3, majority 0.99 × 3, 0.87, 0.46 and minority 0.26, 0.17, 0.10, 0.09, 0.06; Mn4, majority 0.99 × 3, 0.48, 0.46 and minority 0.32, 0.30, 0.16, 0.15, 0.09. Other sites are left out.", "The electrons with a U may settle in several states, and this is the lowest that a search found in this cell.", "Whether the band gap is direct is left open, since the calculated cell, of 36 atoms, is nearly 6 copies of a smaller one, whose bands it folds together."]}, "run_times": {"relaxation_and_ground_state": ["The learned potential PET-OMat, first guess at the structure, which DFT may not use (18 atoms): 13 s on 4 vCPUs (AMD EPYC).", "r²SCAN+U single point, 60 runs: from 8 s (36 atoms, 18 k-points, spin-polarised, light settings) to 7.2 min (36 atoms, 280 k-points, spin-polarised) on 16 vCPUs, summing to 35 min.", "r²SCAN+U search for the lowest filling of the orbitals (18 atoms, 18 k-points, spin-polarised, light settings): 54 s on 4 vCPUs (Intel Xeon).", "r²SCAN+U search for the lowest filling of the orbitals (36 atoms, 12 k-points, spin-polarised, light settings): 25 s on 16 vCPUs (Intel Xeon).", "r²SCAN+U relaxation, 8 runs (spin-polarised): from 82 s (18 atoms, 240 k-points, 6 steps) to 6.9 min (18 atoms, 240 k-points, 9 steps) on 16 vCPUs (Intel Xeon), summing to 28 min.", "r²SCAN+U single point with band energies, 3 runs (36 atoms, 280 k-points, spin-polarised): from 3.8 min (bands at 44 k-points) to 5.3 min (bands at 212 k-points) on 16 vCPUs (Intel Xeon), summing to 13 min.", "Together these used 20 vCPU-hours."]}}